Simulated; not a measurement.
{"formula": "YCu2Si2", "space_group": "I4/mmm", "property": "surface energy and work function", "of": {"face": "(0 0 1)", "termination": "half a plane of Y, with Si at 1.17 Å beneath it as cut"}, "method": {"name": "r²SCAN on a slab", "program": "dft", "known_error": "In our r²SCAN tests, work functions were 0.2 eV too low on average and up to 0.7 (37 faces of 16 crystals), and five elements' mean surface energies within 21% of measurement; compounds' are untested."}, "notes": ["The surface stress is rough: in our test on one face of a metal, it went from 0.8 to 1.9 N/m with the mesh and the thickness.", "The cut leaves half of one plane on each side, and a face that ends in a whole plane can have very different values.", "The cut breaks 25.5 Y–Cu (3.17 Å), 25.5 Y–Si (3.04 Å) and 6.4 Si–Si (2.35 Å) bonds per nm², for the two new faces together.", "The slab is bare and stoichiometric. A learned potential (PET-OMat) chose its cut and starting positions, from which r²SCAN relaxed it. A reconstruction may have been missed, and no other thickness was tried."], "values": {"surface_energy_J_per_m2": 1.96, "work_function_eV": 3.14, "tensile_surface_stress_averaged_over_directions_N_per_m": 0.7, "outer_atoms_move_out_from_slab_middle_A": {"Y": -0.36}}, "structure": {"cell": {"a": 3.963, "c": 9.922}, "sites": [["Y", "2a", 0, 0, 0], ["Cu", "4d", 0, 0.5, 0.25], ["Si", "4e", 0, 0, 0.3816]], "relaxed_in": "r²SCAN", "starting_structure": "a calculated one from the Materials Project", "slab": {"atoms": 30, "thickness_A": 14.9, "surface_cell": {"a": 3.96, "b": 7.92, "gamma": 90.0}}}, "ground_state": {"method": "r²SCAN", "program": "dft", "energy_above_hull_meV_per_atom": 0, "magnetic_order": "none"}, "notes_on_the_results": {"notes": ["Another cut of this face gives 2.0 J/m², as the mean of its two sides."]}, "run_times": {"this_property": ["The learned potential PET-OMat, first guess at the structure, which DFT may not use (5 atoms): 13 s on 4 vCPUs (Intel Xeon).", "The learned potential PET-OMat, screening and relaxations of candidate slabs, 3 runs (at most 112 atoms): from 28 s (1 face) to 2.4 min (13 faces) on 16 vCPUs, summing to 3.3 min.", "r²SCAN relaxation in a fixed cell, 5 runs (cell with vacuum): from 15 s (15 atoms, 100 k-points, 4 steps) to 57 s (30 atoms, 50 k-points, 5 steps) on 16 vCPUs (AMD EPYC), summing to 3.3 min.", "r²SCAN single point, 6 runs: from 17 s (10 atoms, 1,372 k-points) to 57 s (40 atoms, 84 k-points, cell with vacuum) on 16 vCPUs (AMD EPYC), summing to 3.8 min.", "r²SCAN single point, 4 runs: from 13 s (5 atoms, 14×14×14 k-mesh) to 46 s (5 atoms, 3,528 k-points) on 4 vCPUs (AMD EPYC), summing to 2.4 min.", "Together these used 2.9 vCPU-hours.", "These runs were for 5 cuts of its faces together."]}}